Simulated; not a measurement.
{"formula": "Ag2V3PoS6", "space_group": "P-62m", "property": "orbital make-up of the electronic states", "method": {"name": "r²SCAN, with Löwdin's projections of the states", "program": "our DFT code", "known_error": "In our tests on 61 crystals, our DFT code and VASP agreed within 0.05 eV on a centre and 1 point on a share nine times in ten, but another choice of orbitals often changes a share by 10 to 60% of itself, and typically moves a centre by 0.1 eV, or by 0.3 for an early metal's d and 0.7 for a metal's p."}, "notes": ["Our DFT code projects the states on free atoms' orbitals, made orthogonal by Löwdin's method, and our own script averages over energy, so counts and shares are approximate.", "A shell's centre is the mean energy of the middle 80% of its filled states, over all its element's atoms, and its marks are the means around their 10% and 90% points. Its count includes its share of the bonds, so a formally empty shell has one too.", "Energies are from the valence-band top, and states are counted down to −12 eV, or −17 for V 3d, Po 6p and S 3p. A shell may have gaps between its marks, so its centre is a mean and needn't be a level. Weight in a distant band can pull a mark far out, and the centre too.", "The shares of the highest filled and the lowest empty state are means over any states that are degenerate with them. Those within 0.3 eV can differ, since a flatter band nearby can outweigh that state.", "The rest of the states lies in shells that aren't named, such as most elements' outer s, or in no orbital, as between the atoms. Most metals' empty p shells aren't projected on, so their neighbours' counts and shares take in part of that weight.", "These states are calculated without spin–orbit coupling, which would split Po 6p.", "The remaining notes are on the crystal's structure and ground state.", "Nearly all the compounds of Po from which the hull is built are copies of like elements' compounds, so a missing competing phase is likelier than usual.", "Without spin–orbit coupling, the gap in r²SCAN of a compound of Pb, Bi or Po can be far wider than the real one, as it is in PbTe and Bi₂Te₃.", "r²SCAN can choose the wrong magnetic order, or give one to a crystal that really has none."], "caution": "The crystal's structure or ground state is in some doubt; see the notes after the results.", "structure": {"cell": {"a": 5.603, "c": 8.131}, "sites": [["Ag", "2c", "1/3", "2/3", 0], ["V", "3g", 0.3442, 0, 0.5], ["Po", "1a", 0, 0, 0], ["S", "2e", 0, 0, 0.332], ["S", "4h", "1/3", "2/3", 0.3186]], "relaxed_in": "r²SCAN", "starting_structure": "a calculated one, made by putting other elements into a structure from the Materials Project or the Crystallography Open Database, with its cell estimated from like compounds, by learned potentials and a fit to DFT's volumes"}, "values": {"filled_shells": {"Ag 4d": {"electrons_per_atom": 9.8, "centre_eV": -4.05, "lower_mark_eV": -5.0, "upper_mark_eV": -2.9}, "V 3d": {"electrons_per_atom": 3.9, "centre_eV": -2.47, "lower_mark_eV": -6.8, "upper_mark_eV": -0.4}, "Po 6p": {"electrons_per_atom": 4.1, "centre_eV": -2.8, "lower_mark_eV": -6.2, "upper_mark_eV": -0.7}, "S 3p": {"electrons_per_atom": 4.5, "centre_eV": -4.0, "lower_mark_eV": -6.2, "upper_mark_eV": -1.9}}, "shares_within_0.3_eV_of_the_valence_band_top_percent": {"V 3d": 74, "S 3p": 12, "Po 6p": 5, "Ag 4d": 2, "the rest": 7}, "shares_within_0.3_eV_of_the_conduction_band_bottom_percent": {"V 3d": 76, "S 3p": 9, "Po 6p": 5, "Ag 4d": 1, "the rest": 10}, "shares_of_the_highest_filled_state_percent": {"V 3d": 70, "S 3p": 13, "Po 6p": 8, "Ag 4d": 2, "the rest": 8}, "shares_of_the_lowest_empty_state_percent": {"V 3d": 66, "Po 6p": 22, "S 3p": 3, "the rest": 9}}, "ground_state": {"method": "r²SCAN", "program": "our DFT code", "energy_above_hull_meV_per_atom": 0, "magnetic_order": "antiferromagnetic"}, "notes_on_the_results": {"notes": ["The remaining notes are on the crystal's structure and ground state.", "In its magnetic order, a distortion shifts atoms by up to 0.02 Å, which is averaged out in the structure that is given.", "The ground state's band edges weren't searched for again with spin–orbit coupling, so its gap with that may be too wide."]}, "run_times": {"this_property": ["Our DFT code, r²SCAN single point with density of states (24 atoms, 60 k-points, 420-point k-mesh for the density of states, spin-polarised): 4.2 min on 16 vCPUs (AMD EPYC)."]}}